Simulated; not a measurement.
{"formula": "CaGa2Al4", "space_group": "Cmmm", "property": "relaxed structure and formation energy", "method": {"name": "r²SCAN", "program": "dft", "known_error": "On alloys and other crystals with few anions or none in our tests, it missed measured formation enthalpies by 0.05 eV per atom and volumes by 1.5% on average. Its competing phases and elements may have used any of our builds. Put on one zero, their energies agreed within 0.13 meV per atom in nine of ten, but about one magnetic run in fifty ended in another state."}, "notes": ["A learned potential took the relaxation's first steps, and DFT finished it. No distortion of lower symmetry was looked for, except any that an order of spins or orbitals brings, so the crystal may be unstable against one.", "The hull is built from a list of measured and predicted phases of these elements, in the same method. Most of those were relaxed by a learned potential and then loosely by DFT, which in a few left the potential's cell as it was.", "The states at the Fermi level are averaged over about 0.1 eV.", "A label such as Al1 counts that element's sites, in the structure's order.", "The formation energy is relative to fcc Ca, α-Ga and fcc Al.", "Our list of phases has no other structure of this formula, so none was compared."], "structure": {"cell": {"a": 4.185, "b": 15.249, "c": 4.114}, "sites": [["Ca", "2a", 0, 0, 0], ["Ga", "4j", 0, 0.4181, 0.5], ["Al", "4i", 0, 0.3103, 0], ["Al", "4j", 0, 0.184, 0.5]], "relaxed_in": "r²SCAN", "before_relaxation": {"source": "a calculated one from the Alexandria database", "space_group": "Cmmm", "cell": {"a": 4.188, "b": 15.345, "c": 4.186}, "sites": [["Ca", "2a", 0, 0, 0], ["Ga", "4j", 0, 0.4185, 0.5], ["Al", "4i", 0, 0.3105, 0], ["Al", "4j", 0, 0.1843, 0.5]]}}, "values": {"formation_energy_eV_per_atom": -0.229, "energy_above_hull_meV_per_atom": 61, "cohesive_energy_eV_per_atom": 3.39, "band_gap_eV": 0.0, "states_at_fermi_level_per_eV_per_atom": 0.39, "unenhanced_sommerfeld_coefficient_mJ_per_K2_per_mol_of_atoms": 0.91, "density_g_per_cm3": 3.64, "volume_Å3_per_atom": 18.75, "magnetic_order": "none", "dimensions_of_bonding": 3, "is_polar": false, "nearest_neighbours_Å": {"Ga–Ga": 2.5, "Ga–Al": 2.61, "Ca–Ga": 3.19}, "neighbours": {"Ca": "8 Ga at 3.19 Å and 8 Al (4 at 3.48 and 4 at 3.57 Å)", "Ga": "1 Ga at 2.50 Å, 4 Al (2 at 2.61 and 2 at 2.63 Å) and 4 Ca at 3.19 Å", "Al1": "2 Ga at 2.63 Å, 8 Al (2 at 2.78, 2 at 2.82 and 4 at 2.94 Å) and 2 Ca at 3.57 Å [cuboctahedron]", "Al2": "2 Ga at 2.61 Å, 8 Al (2 at 2.82, 2 at 2.90 and 4 at 2.94 Å) and 2 Ca at 3.48 Å"}, "lowest_mixture_of_other_formulas": [{"formula": "CaGa2Al2", "space_group": "I4/mmm", "share_of_atoms": 0.714, "formation_energy_eV_per_atom": -0.405, "structure_is_from": "the Materials Project"}, {"formula": "Al", "share_of_atoms": 0.286}], "energy_above_that_mixture_meV_per_atom": 61}, "notes_on_the_results": {"notes": ["No moments survive from a start with parallel spins."]}, "run_times": {"relaxation_and_ground_state": ["The learned potential PET-MAD, first guess at the structure, which DFT may not use (7 atoms): 11 s on 4 vCPUs (AMD EPYC).", "r²SCAN single point, 4 runs (7 atoms): from 11 s (280 k-points, light settings) to 19 s (280 k-points, spin-polarised, light settings) on 4 vCPUs (Intel Xeon), summing to 61 s.", "r²SCAN relaxation (7 atoms, 270 k-points, 8 steps): 26 s on 4 vCPUs (Intel Xeon).", "r²SCAN relaxation (7 atoms, 672 k-points, 6 steps): 12 s on 16 vCPUs (AMD EPYC).", "r²SCAN single point with band energies (7 atoms, 336 k-points, bands at 286 k-points): 4 s on 16 vCPUs (AMD EPYC).", "Together these used 11 vCPU-minutes."]}}